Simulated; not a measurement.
{"formula": "Pr3GeO5(PO4)", "space_group": "P2_1/c", "property": "Bader charges", "method": {"name": "r²SCAN, with Bader's analysis of the density", "program": "our DFT code", "known_error": "In our tests on ten compounds of lanthanides with 4f in the core, our DFT code's charge on the lanthanide was 0.03 to 0.08 e higher than VASP's, and no other element's differed by more."}, "notes": ["Sites are numbered by element in the order of the structure's list, and are given only where an element's atoms differ by 0.05 e or more.", "A Bader charge is not an oxidation state: in a salt it's usually smaller, and in an alloy it also counts how the atoms share the space.", "Our own script averages the atoms' charges, and gives any maximum of the density on a bond between two like atoms of a non-metal or metalloid to those atoms.", "The remaining notes are on the crystal's structure and ground state.", "Pr is calculated as trivalent, with its 4f electrons held in the core, so their moment and levels are left out. Its PAW file is pslibrary's, regenerated with an added f projector that was set by agreement with VASP.", "Pr's filled 4f level can really lie above the anions' bands, and narrow the gap greatly.", "The gap in r²SCAN is usually too narrow, unless a real 4f level lies inside it."], "values": {"mean_charges_e": {"Pr": 2.3, "Ge": 2.42, "P": 3.88, "O": -1.46}, "charges_of_unlike_sites_e": {"Pr1": 2.3, "Pr2": 2.25, "Pr3": 2.34, "O1": -1.57, "O2": -1.39, "O3": -1.35, "O4": -1.57, "O5": -1.57, "O6": -1.36, "O7": -1.38, "O8": -1.42, "O9": -1.57}, "mean_basin_volumes_Å3": {"Pr": 17.0, "Ge": 8.0, "P": 2.7, "O": 14.8}}, "structure": {"cell": {"a": 7.088, "b": 12.533, "c": 9.818, "beta": 116.48}, "sites": [["Pr", "4e", 0.0358, 0.1335, 0.3691], ["Pr", "4e", 0.3625, 0.6105, 0.8749], ["Pr", "4e", 0.3864, 0.1293, 0.1433], ["Ge", "4e", 0.1937, 0.1036, 0.7345], ["P", "4e", 0.2245, 0.665, 0.525], ["O", "4e", -0.0001, 0.1613, 0.1058], ["O", "4e", 0.0623, 0.5748, 0.9145], ["O", "4e", 0.1668, 0.1749, 0.8762], ["O", "4e", 0.2491, 0.746, 0.6526], ["O", "4e", 0.2829, 0.5567, 0.6073], ["O", "4e", 0.291, 0.5264, 0.2785], ["O", "4e", 0.3124, 0.1733, 0.6351], ["O", "4e", 0.3698, 0.0788, 0.3756], ["O", "4e", 0.376, 0.7024, 0.4617]], "relaxed_in": "r²SCAN", "starting_structure": "a measured one from the Crystallography Open Database"}, "ground_state": {"method": "r²SCAN", "program": "our DFT code", "energy_above_hull_meV_per_atom": 0, "magnetic_order_without_4f_moments": "none"}, "run_times": {"this_property": ["Our DFT code, r²SCAN single point with Bader charges (56 atoms, 48 k-points): 64 s on 16 vCPUs (AMD EPYC)."]}}